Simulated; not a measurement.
{"formula": "BaTcO4Cl", "space_group": "C2/m", "property": "orbital make-up of the electronic states", "method": {"name": "r²SCAN, with Löwdin's projections of the states", "program": "our DFT code", "known_error": "In our tests on 61 crystals, our DFT code and VASP agreed within 0.05 eV on a centre and 1 point on a share nine times in ten, but another choice of orbitals often changes a share by 10 to 60% of itself, and typically moves a centre by 0.1 eV, or by 0.3 for an early metal's d and 0.7 for a metal's p."}, "notes": ["Our DFT code projects the states on free atoms' orbitals, made orthogonal by Löwdin's method, and our own script averages over energy, so counts and shares are approximate.", "A shell's centre is the mean energy of the middle 80% of its filled states, over all its element's atoms, and its marks are the means around their 10% and 90% points. Its count includes its share of the bonds, so a formally empty shell has one too.", "What a shell has below the lowest energy that is counted, as in the 2s bands of N, O and F, is left out, so its count can be short.", "Energies are from the valence-band top, and states are counted down to −12 eV, or −17 for Ba 5p. A shell may have gaps between its marks, so its centre is a mean and needn't be a level. Weight in a distant band can pull a mark far out, and the centre too.", "The shares of the highest filled and the lowest empty state are means over any states that are degenerate with them. Those within 0.3 eV can differ, since a flatter band nearby can outweigh that state.", "The rest of the states lies in shells that aren't named, such as most elements' outer s, or in no orbital, as between the atoms. Most metals' empty p shells aren't projected on, so their neighbours' counts and shares take in part of that weight.", "The empty d shell of Ba is projected on for the shares, and not for the counts.", "The d shell of Ba is wide enough to take in part of the neighbours' states, so its weight in the filled states can be too high.", "These states are calculated without spin–orbit coupling, which would split Ba 5p.", "The remaining notes are on the crystal's structure and ground state.", "The gap in r²SCAN is typically 20 to 30% too narrow, by our tests."], "values": {"filled_shells": {"Ba 5p": {"electrons_per_atom": 5.9, "centre_eV": -10.79, "lower_mark_eV": -11.1, "upper_mark_eV": -9.9}, "Tc 4d": {"electrons_per_atom": 4.2, "centre_eV": -5.74, "lower_mark_eV": -6.0, "upper_mark_eV": -5.5}, "O 2p": {"electrons_per_atom": 4.7, "centre_eV": -3.41, "lower_mark_eV": -5.9, "upper_mark_eV": -2.0}, "Cl 3p": {"electrons_per_atom": 5.8, "centre_eV": -0.49, "lower_mark_eV": -0.9, "upper_mark_eV": -0.2}}, "shares_within_0.3_eV_of_the_valence_band_top_percent": {"Cl 3p": 94, "Ba 5d": 3, "O 2p": 2, "the rest": 2}, "shares_within_0.3_eV_of_the_conduction_band_bottom_percent": {"Tc 4d": 48, "O 2p": 46, "Ba 5d": 3, "Cl 3p": 1, "the rest": 3}, "shares_of_the_highest_filled_state_percent": {"Cl 3p": 95, "Ba 5d": 3, "O 2p": 1, "the rest": 2}, "shares_of_the_lowest_empty_state_percent": {"Tc 4d": 46, "O 2p": 40, "Ba 5d": 8, "Cl 3p": 4, "the rest": 2}}, "structure": {"cell": {"a": 10.938, "b": 8.189, "c": 7.482, "beta": 103.16}, "sites": [["Ba", "4i", 0.2121, 0, 0.1394], ["Tc", "4i", 0.3674, 0, 0.7471], ["O", "4i", 0.2971, 0, 0.5193], ["O", "4i", 0.4738, 0, 0.2286], ["O", "8j", 0.1746, 0.3312, 0.1434], ["Cl", "4i", 0.0386, 0, 0.7645]], "relaxed_in": "r²SCAN", "starting_structure": "a calculated one from the Alexandria database"}, "ground_state": {"method": "r²SCAN", "program": "our DFT code", "energy_above_hull_meV_per_atom": 47, "magnetic_order": "none"}, "notes_on_the_results": {"notes": ["The highest energy at which Ba 5p holds most of the states is −10.48 eV, and the next band begins 4.35 eV above that."]}, "run_times": {"this_property": ["Our DFT code, r²SCAN single point with density of states, 2 runs (14 atoms, 4×4×4 k-mesh, 648-point k-mesh for the density of states): 45 to 47 s each on 16 vCPUs (Intel Xeon).", "Of these, the runs added for the analysis of the shells (methods run: r²SCAN) used 12 vCPU-minutes.", "Of these, the runs added for the analysis of the band edges (methods run: r²SCAN) used 13 vCPU-minutes.", "A calculation may also rest on runs that weren't added for it."]}}